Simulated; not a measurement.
{"formula": "C4H7N5O", "space_group": "P-1", "property": "band gap under pressure", "method": {"name": "r²SCAN+rVV10, from cells of slightly less and more volume with the shape and atoms relaxed, at 0 K", "program": "dft", "known_error": "In our tests of r²SCAN on nine mostly stiff crystals without moments, the gap's dE/d ln V was on average 1.0 eV from the measured one and its dE/dP 7 meV per GPa, though a soft crystal's error per GPa can be many times that."}, "notes": ["Its molecules, chains or layers are only weakly bound to one another, so the modulus, and any slope per GPa, is rough.", "The remaining notes are on the crystal's structure and ground state.", "In a crystal of molecules, the gap in r²SCAN+rVV10 was typically 35 to 45% narrower than by G₀W₀ in our tests."], "caution": "Some of these results are doubtful; see the notes after them.", "structure": {"cell": {"a": 5.119, "b": 7.58, "c": 8.38, "alpha": 67.45, "beta": 86.64, "gamma": 71.29}, "sites": [["C", "2i", 0.0284, 0.1299, 0.1244], ["C", "2i", 0.1089, 0.215, 0.4998], ["C", "2i", 0.2201, 0.6877, 0.9127], ["C", "2i", 0.2299, 0.7797, 0.3415], ["H", "2i", 0.1902, 0.5663, 0.0267], ["H", "2i", 0.2368, 0.4289, 0.3247], ["H", "2i", 0.2525, 0.6424, 0.8024], ["H", "2i", 0.4026, 0.7223, 0.9354], ["H", "2i", 0.3868, 0.4072, 0.6524], ["H", "2i", 0.4541, 0.1874, 0.3684], ["H", "2i", 0.4801, 0.1735, 0.8311], ["O", "2i", 0.2204, 0.1156, 0.0308], ["N", "2i", 0.03, 0.9677, 0.2747], ["N", "2i", 0.1463, 0.6634, 0.4839], ["N", "2i", 0.1922, 0.0309, 0.6207], ["N", "2i", 0.2572, 0.2812, 0.3632], ["N", "2i", 0.4649, 0.7226, 0.2705]], "relaxed_in": "r²SCAN+rVV10", "starting_structure": "a measured one from the Crystallography Open Database"}, "values": {"gap_slope_with_pressure_meV_per_GPa": -135, "gap_slope_with_log_volume_eV": 2.38, "least_direct_gap_slope_with_log_volume_eV": 0.93, "hydrostatic_bulk_modulus_GPa": 17.7}, "ground_state": {"method": "r²SCAN+rVV10", "program": "dft", "energy_above_hull_meV_per_atom": 131, "band_gap_eV": 2.91, "magnetic_order": "none"}, "notes_on_the_results": {"notes": ["With 2% less and more volume (steps of 0.02 in ln V), and the shape and atoms relaxed, the pressure changes by +0.38 and −0.32 GPa, which is a bulk modulus of 17.7 GPa. Each 1% of volume changes a by 0.43%, b by 0.47% and c by 0.29%, and the angles too.", "The r²SCAN+rVV10 gap changes by −49 meV when squeezed and by +46 meV when stretched, so dE/d ln V is 2.38 eV and dE/dP is −134.6 meV per GPa.", "The least direct gap changes by −19 meV when squeezed and by +18 meV when stretched, so its dE/d ln V is 0.93 eV and its dE/dP is −52.8 meV per GPa.", "A slope of under 1 eV in the volume is within the method's error, so even its sign is unsure."]}, "run_times": {"this_property": ["r²SCAN+rVV10 relaxation in a fixed cell, 11 runs (34 atoms, 160 k-points): from 16 s (1 step) to 69 s (10 steps) on 16 vCPUs, summing to 8.8 min.", "r²SCAN+rVV10 single point with band energies, 3 runs (34 atoms, bands at 85 k-points): from 10 s (45 k-points) to 19 s (36 k-points) on 16 vCPUs (Intel Xeon), summing to 44 s.", "Together these used 2.5 vCPU-hours."]}}